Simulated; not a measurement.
{"formula": "Ca3Al3TaSi2O14", "space_group": "P321", "property": "elastic stiffness", "method": {"name": "r²SCAN, from the stresses under strains of about 1% with the atoms relaxed, at 0 K", "program": "dft", "known_error": "In our tests of r²SCAN on semiconductors and insulators without moments, the bulk modulus was typically 6% from the measured one (167 crystals), and the shear modulus 4%, mostly too high (57)."}, "notes": ["The constants are the independent ones, in Voigt's notation, with x along a and y in the plane of a and b.", "The first three moduli are a polycrystal's, as Hill's means of Reuss's and Voigt's bounds, and they give the sound speeds and the Debye temperature. The hydrostatic bulk modulus is a single crystal's, in the limit of zero pressure. The minimum conductivity is Cahill's estimate of what vibrations alone would carry in the same solid fully disordered, at high temperature, and isn't the crystal's.", "An elastically stable crystal can still have unstable vibrations.", "The values leave out spin–orbit coupling.", "The remaining notes are on the crystal's structure and ground state.", "In a wide-gap oxide of Ti, V, Nb, Ta, Mo or W, the gap in r²SCAN is typically 0 to 15% below the measured edge of absorption, by our tests."], "structure": {"cell": {"a": 8.02, "c": 4.909}, "sites": [["Ca", "3e", 0.4231, 0, 0], ["Al", "3f", 0.7428, 0, 0.5], ["Ta", "1a", 0, 0, 0], ["Si", "2d", "1/3", "2/3", 0.456], ["O", "2d", "1/3", "2/3", 0.7816], ["O", "6g", 0.0918, 0.227, 0.7586], ["O", "6g", 0.1551, 0.6833, 0.3199]], "relaxed_in": "r²SCAN", "starting_structure": "a calculated one from the Materials Cloud three-dimensional crystals database, as copied in the data set Massive Atomic Diversity"}, "values": {"bulk_modulus_GPa": 114, "shear_modulus_GPa": 51.4, "young_modulus_GPa": 134, "poisson_ratio": 0.3, "elastically_stable": true, "elastic_constants_GPa": {"C11": 165, "C12": 74.6, "C13": 80.3, "C33": 241, "C44": 51.3, "C14": -1.0}, "density_g_per_cm3": 4.02, "hydrostatic_bulk_modulus_GPa": 112, "bulk_modulus_bounds_GPa": [112, 116], "shear_modulus_bounds_GPa": [50.7, 52.0], "universal_anisotropy_index": 0.16, "bulk_over_shear_modulus": 2.22, "young_moduli_along_x_y_z_GPa": [122, 122, 187], "linear_compressibilities_along_x_y_z_per_TPa": [3.58, 3.58, 1.77], "longitudinal_sound_speed_km_per_s": 6.73, "transverse_sound_speed_km_per_s": 3.57, "mean_sound_speed_km_per_s": 3.99, "debye_temperature_K": 521, "minimum_lattice_thermal_conductivity_W_per_m_K": 1.5}, "measured": ["Measured: density 4.04 g/cm³ (langasite type, single crystal, 298 K)."], "ground_state": {"method": "r²SCAN", "program": "dft", "energy_above_hull_meV_per_atom": 13, "magnetic_order": "none"}, "run_times": {"this_property": ["r²SCAN relaxation in a fixed cell for the elastic constants, 5 runs (23 atoms, 72 k-points): from 13 s (3 steps) to 1.9 min (10 steps) on 16 vCPUs, summing to 4.7 min."]}}